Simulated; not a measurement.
{"formula": "BaWO4", "space_group": "I4_1/a", "property": "an insulator's gap by self-consistent GW, with excitons in the screening", "method": {"name": "QSGW with the vertex, starting from the crystal as relaxed in r²SCAN", "program": "VASP 6.6.1; our DFT code", "as_run": ["QSGW with the vertex, by VASP on top of our DFT code's G₀W₀, on the structure that r²SCAN relaxed in our DFT code, without spin–orbit coupling or phonons. Starting from HSE06, the levels and orbitals are iterated in both G and the screening, first plainly and then with the attraction between electrons and holes in the screening."], "by_quantity": ["band gap, least direct gap: QSGW with the vertex"], "in_general": "Quasiparticle self-consistent GW, with a vertex that adds the attraction between electrons and holes to its screening, and so removes most of plain QSGW's excess. A like method missed measured gaps by 0.3 eV on average over 101 crystals (Großmann and colleagues, 2025). Spin–orbit coupling and phonons, which both narrow gaps, are left out. Our DFT code calculates the first step and VASP the further cycles. Our own scripts extrapolate the first step in plane waves and k-points, add the cycles' change, corrected for their coarse mesh, and interpolate onto denser bands.", "caveats": ["The vertex's step is from 8 k-points, with 40 filled bands and 31 empty ones. The numerical error is about ±0.43 eV, its largest part from the vertex's bands and cycles."]}, "notes": ["QSGW with the vertex, by VASP on top of our DFT code's G₀W₀, on the structure that r²SCAN relaxed in our DFT code, without spin–orbit coupling or phonons. Starting from HSE06, the levels and orbitals are iterated in both G and the screening, first plainly and then with the attraction between electrons and holes in the screening.", "The attraction between electrons and holes makes the electrons screen more strongly, and that is what narrows the gap.", "Spin–orbit coupling on W can narrow the gap by tenths of an eV or more where its p or d states form a band edge, above all a degenerate one."], "structure": {"origin_choice": 2, "cell": {"a": 5.644, "c": 12.687}, "sites": [["Ba", "4a", 0, 0.25, 0.125], ["W", "4b", 0, 0.25, 0.625], ["O", "16f", 0.125, 0.0196, 0.7036]], "relaxed_in": "r²SCAN", "starting_structure": "a calculated one from the Materials Project"}, "values": {"band_gap_by_QSGW_with_the_vertex_in_eV": 8.09, "least_direct_gap_by_QSGW_with_the_vertex_in_eV": 8.17}, "notes_on_the_results": {"notes": ["Band gap by QSGW with the vertex: 8.09 eV, indirect, from Γ to the zone-boundary point k = (0, 0, 1). The least direct gap is 8.17 eV, at Γ. Other k-points, in another valley or along a flat band, lie so near an edge in energy that whether the gap is direct is too close to tell. Here k is in the reciprocal axes of the conventional cell.", "Between the two edge states HSE06 gives a gap of 6.34 eV, one step of GW from it gives 7.69, QSGW gives 8.56 and QSGW with the vertex gives 8.09."], "on_the_method": {"uncertainty_of_the_calculation": {"band gap": "0.43 eV"}}}, "run_times": {"this_calculation": ["Our DFT code, G₀W₀@HSE06 quasiparticle energies with their ground state (12 atoms, 16 k-points, 507 bands, 100 eV screening cutoff): 14 min on 4 vCPUs (Intel Xeon).", "Our DFT code, G₀W₀@HSE06 quasiparticle energies with their ground state (12 atoms, 32 k-points, 507 bands, 100 eV screening cutoff): 4.2 min on 16 vCPUs (AMD EPYC).", "Our DFT code, G₀W₀@r²SCAN quasiparticle energies with their ground state, 3 runs (12 atoms, 4 k-points): from 90 s (507 bands, 100 eV screening cutoff) to 14 min (1,034 bands, 165 eV screening cutoff) on 4 vCPUs (Intel Xeon), summing to 20 min.", "Our DFT code, G₀W₀@r²SCAN quasiparticle energies with their ground state (12 atoms, 4 k-points, 1,986 bands, 260 eV screening cutoff): 5.5 min on 16 vCPUs (AMD EPYC)."]}}